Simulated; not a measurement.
{"formula": "Sr2LaMn2O7", "space_group": "I4mm", "property": "magnetic ground state among collinear orders", "method": {"name": "r²SCAN+U (U = 1.7 eV on Mn)", "program": "dft", "known_error": "On oxides and halides with a U in our tests, it told rightly whether a magnet has a net moment or is an antiferromagnet in 158 of 184, missed measured ordered moments by 0.3 μB on average, and gave an order to 10 of 11 that really have none. Its competing phases and elements may have used any of our builds. Put on one zero, their energies agreed within 0.13 meV per atom in nine of ten, but about one magnetic run in fifty ended in another state."}, "notes": ["The moments are spins alone, and a site's is that within a sphere whose radius is about 0.4 of its atom's shortest bond.", "A label such as Mn1 counts that element's sites, in the structure's order.", "The polarisation is averaged over about 0.1 eV."], "caution": "Some of these results are doubtful; see the notes after them.", "structure": {"cell": {"a": 3.877, "c": 20.011}, "sites": [["Sr", "2a", 0, 0, 0], ["Sr", "2a", 0, 0, 0.1762], ["La", "2a", 0, 0, 0.3636], ["Mn", "2a", 0, 0, 0.5828], ["Mn", "2a", 0, 0, 0.7755], ["O", "2a", 0, 0, 0.4811], ["O", "2a", 0, 0, 0.6811], ["O", "2a", 0, 0, 0.8759], ["O", "4b", 0, 0.5, 0.0835], ["O", "4b", 0, 0.5, 0.2813]], "relaxed_in": "r²SCAN+U (U = 1.7 eV on Mn)", "starting_structure": "a calculated one from the Materials Project"}, "values": {"magnetic_order": "ferromagnetic", "kind_of_order_is_decided_in_this_method": false, "net_moment_μB_per_formula_unit": 7.0, "magnetisation_T": 0.54, "site_moments_μB": {"Mn1": 3.1, "Mn2": 3.06, "O1": -0.04, "O3": -0.04}, "spin_polarisation_at_fermi_level_percent": 100, "whole_band_gap_of_the_insulating_spin_eV": 2.83, "list_of_orders": [{"order": "parallel spins", "energy_meV_per_magnetic_atom": 0}, {"order": "spins opposed in none of the Mn1–Mn2 pairs at 3.85 Å, none of the Mn1–Mn1 pairs at 3.88 Å, none of the Mn2–Mn2 pairs at 3.88 Å and half of the Mn1–Mn2 pairs at 6.71 Å", "energy_meV_per_magnetic_atom": 1.7}, {"order": "spins opposed in all of the Mn1–Mn2 pairs at 3.85 Å, none of the Mn1–Mn1 pairs at 3.88 Å, none of the Mn2–Mn2 pairs at 3.88 Å and half of the Mn1–Mn2 pairs at 6.71 Å", "energy_meV_per_magnetic_atom": 7.4}, {"order": "spins opposed in all of the Mn1–Mn2 pairs at 3.85 Å, all of the Mn1–Mn1 pairs at 3.88 Å, all of the Mn2–Mn2 pairs at 3.88 Å and 3/4 of the Mn1–Mn2 pairs at 6.71 Å", "energy_meV_per_magnetic_atom": 322}]}, "ground_state": {"method": "r²SCAN+U", "program": "dft", "energy_above_hull_meV_per_atom": 21}, "notes_on_the_results": {"notes": ["By their coarse meshes of k-points, the list's energies can be several meV off.", "The crystal's relaxation began in space group Cm with 24 atoms in the primitive cell, and ended within 0.03 Å of the higher symmetry of space group I4mm.", "The crystal lies 21 meV per atom above another structure of this formula, one from the Materials Project in space group I4/mmm.", "The magnetic order is undecided, since the lowest states are too close to rank with confidence. The values are for one of them. The pairs that O bridges at over 140° are Mn–O–Mn at 3.86 Å (180°) and 3.88 Å (173 to 179°).", "This is the lowest state found from 22 collinear starts. The list's distances and energies, per Mn, are from rougher runs with fewer k-points, on the structure relaxed from parallel spins. The list leaves out further states, from +8.6 up.", "The electrons with a U may settle in several states, and this is the lowest that a search found in this cell.", "It is a half-metal, with its gap in the minority spin.", "The crystal comes out as a metal with its U, which suits insulators: a U favours moments, and an order of charges or orbitals that would open a gap can be missed."]}}